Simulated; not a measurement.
{"series": "added HX (14.9 per nm², or 8 for each (1×1) cell of the unreconstructed face), on bare 4H-SiC(11-20)", "what_changes": "the halogen X", "about": "These values are gathered from the members' own records, and the series may have further members that aren't given here. A pair of members is compared in the methods that have both. The methods disagree on it if two put it in opposite orders, each by more than any stated margin, and it's otherwise too close to tell if one is within that margin. Signs are counted likewise. A percentage is null where the mean size is within the margin. Agreement between methods doesn't show that they're right.", "quantities": [{"quantity": "the mean energy of HX(g) → HX(surface, split or whole), in eV", "methods_and_checks": ["r²SCAN+rVV10, on the lowest structures that a search on learned potentials and DFT's relaxations found. A mean or a change counts from the starting surface. RPBE, rev-vdW-DF2 and HSE06 are single points on the r²SCAN+rVV10 structures and lattice, and of those only rev-vdW-DF2 has dispersion. The cell keeps the untreated lattice, so a modified layer can be strained. Energies have no zero-point, thermal or spin–orbit terms, and none is a barrier. Against measurements, r²SCAN+rVV10 overbound atoms on metals by a mean 12% of their bonds (28% for halogens), where RPBE erred by 5%, and its shifts of levels were off by 38%. Both missed our marks. No binding energy was checked on a semiconductor."], "members": [{"member": "F", "note": "Back bonds broken in the cell: 14. Added atoms that lie beneath a neighbour: 1. Atoms other than H, N, O, S and halogens that lie over 1.2 Å from the starting places that they best match: 2 C (up to 4.5 Å; 2 lifted by over 1.5 Å, and at most 3.2) and 4 Si (up to 5.2 Å; 4 lifted by over 1.5 Å, and at most 4.6). Still whole: 0 of the 16 HF. New bonds among the surface's own atoms: 6 C–Si.", "r²SCAN+rVV10": -2.8, "RPBE": -2.29, "rev-vdW-DF2": -2.57, "HSE06": -2.58}, {"member": "Cl", "note": "Back bonds broken in the cell: 14. Added atoms that lie beneath a neighbour: 0. Atoms other than H, N, O, S and halogens that lie over 1.2 Å from the starting places that they best match: 2 C (up to 4.6 Å; 2 lifted by over 1.5 Å, and at most 3.5) and 4 Si (up to 5.8 Å; 4 lifted by over 1.5 Å, and at most 5.2). Still whole: 0 of the 16 HCl. New bonds among the surface's own atoms: 6 C–Si.", "r²SCAN+rVV10": -2.1, "RPBE": -1.47, "rev-vdW-DF2": -1.95, "HSE06": -1.84}, {"member": "Br", "note": "Back bonds broken in the cell: 14. Added atoms that lie beneath a neighbour: 0. Atoms other than H, N, O, S and halogens that lie over 1.2 Å from the starting places that they best match: 2 C (up to 4.9 Å; 2 lifted by over 1.5 Å, and at most 3.7) and 4 Si (up to 5.9 Å; 4 lifted by over 1.5 Å, and at most 5.4). Still whole: 0 of the 16 HBr. New bonds among the surface's own atoms: 6 C–Si.", "r²SCAN+rVV10": -1.9, "RPBE": -1.21, "rev-vdW-DF2": -1.75, "HSE06": -1.61}], "agreement": {"margin": 0.03, "all methods": {"on_each_member's_sign": {"agree": 3, "disagree": 0}, "on_each_pair's_order": {"agree": 3, "disagree": 0}}, "RPBE against r²SCAN+rVV10": {"on_each_member's_sign": {"agree": 3, "disagree": 0}, "on_each_pair's_order": {"agree": 3, "disagree": 0}, "mean_difference": 0.61, "mean_absolute_difference_as_percent_of_the_mean_size": 26.9, "mean_absolute_difference_in_changes_between_members_as_percent_of_their_mean_size": 20.0}, "rev-vdW-DF2 against r²SCAN+rVV10": {"on_each_member's_sign": {"agree": 3, "disagree": 0}, "on_each_pair's_order": {"agree": 3, "disagree": 0}, "mean_difference": 0.177, "mean_absolute_difference_as_percent_of_the_mean_size": 7.8, "mean_absolute_difference_in_changes_between_members_as_percent_of_their_mean_size": 8.9}, "HSE06 against r²SCAN+rVV10": {"on_each_member's_sign": {"agree": 3, "disagree": 0}, "on_each_pair's_order": {"agree": 3, "disagree": 0}, "mean_difference": 0.257, "mean_absolute_difference_as_percent_of_the_mean_size": 11.3, "mean_absolute_difference_in_changes_between_members_as_percent_of_their_mean_size": 7.8}}}, {"quantity": "the rise of the vacuum level over the slab's inside, in eV", "methods_and_checks": ["r²SCAN+rVV10, on the lowest structures that a search on learned potentials and DFT's relaxations found. A mean or a change counts from the starting surface. RPBE, rev-vdW-DF2 and HSE06 are single points on the r²SCAN+rVV10 structures and lattice, and of those only rev-vdW-DF2 has dispersion. The cell keeps the untreated lattice, so a modified layer can be strained. Energies have no zero-point, thermal or spin–orbit terms, and none is a barrier. Against measurements, r²SCAN+rVV10 overbound atoms on metals by a mean 12% of their bonds (28% for halogens), where RPBE erred by 5%, and its shifts of levels were off by 38%. Both missed our marks. No binding energy was checked on a semiconductor. A rebuilt layer's shift of levels depends on the structure that its search ended in, which all the methods share. In 76 such layers a second search moved it by a mean 22% (0.24 eV) in r²SCAN+rVV10, and by up to 2 eV, with a change of sign. It moved 78 plain overlayers' shifts by a mean 4%, and seven of those by 0.05 to 0.5 eV."], "members": [{"member": "F", "r²SCAN+rVV10": 0.45, "RPBE": 0.49, "rev-vdW-DF2": 0.42, "HSE06": 0.6}, {"member": "Cl", "r²SCAN+rVV10": 0.61, "RPBE": 0.66, "rev-vdW-DF2": 0.55, "HSE06": 0.74}, {"member": "Br", "r²SCAN+rVV10": 0.61, "RPBE": 0.6, "rev-vdW-DF2": 0.49, "HSE06": 0.71}], "agreement": {"margin": 0.03, "all methods": {"on_each_member's_sign": {"agree": 3, "disagree": 0}, "on_each_pair's_order": {"agree": 2, "disagree": 0, "too_close_to_tell": 1}}, "RPBE against r²SCAN+rVV10": {"on_each_member's_sign": {"agree": 3, "disagree": 0}, "on_each_pair's_order": {"agree": 2, "disagree": 0, "too_close_to_tell": 1}, "mean_difference": 0.0267, "mean_absolute_difference_as_percent_of_the_mean_size": 6.0, "mean_absolute_difference_in_changes_between_members_as_percent_of_their_mean_size": 37.5}, "rev-vdW-DF2 against r²SCAN+rVV10": {"on_each_member's_sign": {"agree": 3, "disagree": 0}, "on_each_pair's_order": {"agree": 2, "disagree": 0, "too_close_to_tell": 1}, "mean_difference": -0.07, "mean_absolute_difference_as_percent_of_the_mean_size": 12.6, "mean_absolute_difference_in_changes_between_members_as_percent_of_their_mean_size": 56.2}, "HSE06 against r²SCAN+rVV10": {"on_each_member's_sign": {"agree": 3, "disagree": 0}, "on_each_pair's_order": {"agree": 2, "disagree": 0, "too_close_to_tell": 1}, "mean_difference": 0.127, "mean_absolute_difference_as_percent_of_the_mean_size": 22.8, "mean_absolute_difference_in_changes_between_members_as_percent_of_their_mean_size": 31.2}}}, {"quantity": "the energy to take off SiX₃(g), in eV", "methods_and_checks": ["r²SCAN+rVV10. Each value is one local removal from the lowest structure that a search found, with ligands from within 5 Å. What stays behind was only relaxed, so a value is an upper bound, and can jump by several eV between members with the atom that was within reach and how well its hole heals. All the methods share those structures, so their agreement doesn't make such a jump a trend in etching. None has been checked against a measurement. RPBE, rev-vdW-DF2 and HSE06 are single points on the r²SCAN+rVV10 structures and lattice, and of those only rev-vdW-DF2 has dispersion. The cell keeps the untreated lattice, so a modified layer can be strained. Energies have no zero-point, thermal or spin–orbit terms, and none is a barrier."], "members": [{"member": "F", "note": "Bonds cut: 1 C–Si. It had 3 of its 3 ligands already.", "r²SCAN+rVV10": 4.35, "RPBE": 3.76, "rev-vdW-DF2": 4.32, "HSE06": 4.21}, {"member": "Cl", "note": "Bonds cut: 1 C–Si. It had 3 of its 3 ligands already.", "r²SCAN+rVV10": 3.9, "RPBE": 2.81, "rev-vdW-DF2": 3.91, "HSE06": 3.46}, {"member": "Br", "note": "Bonds cut: 1 C–Si. It had 3 of its 3 ligands already.", "r²SCAN+rVV10": 3.5, "RPBE": 2.1, "rev-vdW-DF2": 3.48, "HSE06": 2.9}], "agreement": {"margin": 0.03, "all methods": {"on_each_member's_sign": {"agree": 3, "disagree": 0}, "on_each_pair's_order": {"agree": 3, "disagree": 0}}, "RPBE against r²SCAN+rVV10": {"on_each_member's_sign": {"agree": 3, "disagree": 0}, "on_each_pair's_order": {"agree": 3, "disagree": 0}, "mean_difference": -1.03, "mean_absolute_difference_as_percent_of_the_mean_size": 26.2, "mean_absolute_difference_in_changes_between_members_as_percent_of_their_mean_size": 95.3}, "rev-vdW-DF2 against r²SCAN+rVV10": {"on_each_member's_sign": {"agree": 3, "disagree": 0}, "on_each_pair's_order": {"agree": 3, "disagree": 0}, "mean_difference": -0.0133, "mean_absolute_difference_as_percent_of_the_mean_size": 0.5, "mean_absolute_difference_in_changes_between_members_as_percent_of_their_mean_size": 4.7}, "HSE06 against r²SCAN+rVV10": {"on_each_member's_sign": {"agree": 3, "disagree": 0}, "on_each_pair's_order": {"agree": 3, "disagree": 0}, "mean_difference": -0.393, "mean_absolute_difference_as_percent_of_the_mean_size": 10.0, "mean_absolute_difference_in_changes_between_members_as_percent_of_their_mean_size": 54.1}}}, {"quantity": "the energy to take off SiX₄(g), in eV", "methods_and_checks": ["r²SCAN+rVV10. Each value is one local removal from the lowest structure that a search found, with ligands from within 5 Å. What stays behind was only relaxed, so a value is an upper bound, and can jump by several eV between members with the atom that was within reach and how well its hole heals. All the methods share those structures, so their agreement doesn't make such a jump a trend in etching. None has been checked against a measurement. RPBE, rev-vdW-DF2 and HSE06 are single points on the r²SCAN+rVV10 structures and lattice, and of those only rev-vdW-DF2 has dispersion. The cell keeps the untreated lattice, so a modified layer can be strained. Energies have no zero-point, thermal or spin–orbit terms, and none is a barrier."], "members": [{"member": "F", "note": "Bonds cut: 1 C–Si and 1 Si–F. It had 3 of its 4 ligands, and took 1 from other atoms.", "r²SCAN+rVV10": 3.2, "RPBE": 2.52, "rev-vdW-DF2": 2.95, "HSE06": 2.93}, {"member": "Cl", "note": "Bonds cut: 1 C–Si and 1 Si–Cl. It had 3 of its 4 ligands, and took 1 from other atoms.", "r²SCAN+rVV10": 2.61, "RPBE": 0.92, "rev-vdW-DF2": 2.4, "HSE06": 1.85}, {"member": "Br", "note": "Bonds cut: 1 C–Si and 1 Si–Br. It had 3 of its 4 ligands, and took 1 from other atoms.", "r²SCAN+rVV10": 1.74, "RPBE": -0.34, "rev-vdW-DF2": 1.52, "HSE06": 0.79}], "agreement": {"margin": 0.03, "all methods": {"on_each_member's_sign": {"agree": 2, "disagree": 1}, "on_each_pair's_order": {"agree": 3, "disagree": 0}}, "RPBE against r²SCAN+rVV10": {"on_each_member's_sign": {"agree": 2, "disagree": 1}, "on_each_pair's_order": {"agree": 3, "disagree": 0}, "mean_difference": -1.48, "mean_absolute_difference_as_percent_of_the_mean_size": 58.9, "mean_absolute_difference_in_changes_between_members_as_percent_of_their_mean_size": 95.9}, "rev-vdW-DF2 against r²SCAN+rVV10": {"on_each_member's_sign": {"agree": 3, "disagree": 0}, "on_each_pair's_order": {"agree": 3, "disagree": 0}, "mean_difference": -0.227, "mean_absolute_difference_as_percent_of_the_mean_size": 9.0, "mean_absolute_difference_in_changes_between_members_as_percent_of_their_mean_size": 2.7}, "HSE06 against r²SCAN+rVV10": {"on_each_member's_sign": {"agree": 3, "disagree": 0}, "on_each_pair's_order": {"agree": 3, "disagree": 0}, "mean_difference": -0.66, "mean_absolute_difference_as_percent_of_the_mean_size": 26.2, "mean_absolute_difference_in_changes_between_members_as_percent_of_their_mean_size": 46.6}}}]}